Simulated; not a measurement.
{"formula": "K2NaAs", "space_group": "P6_3/mmc", "property": "refractive index and optical absorption", "method": {"name": "r²SCAN+rVV10 by independent particles, moved to HSE06's gap, without excitons, local fields, phonons or spin–orbit coupling", "program": "dft", "known_error": "In our tests on 54 crystals with direct gaps over 1.2 eV, it missed the refractive index measured below the gap by 3% on average, while Abbe numbers were about a quarter too high, and absorption near the edge was often only half the measured."}, "caution": "Some of these results are doubtful; see the notes after them.", "values": {"refractive_index_at_long_wavelengths": 2.54, "electronic_permittivity": 6.44, "refractive_index_at_589_nm": 3.09, "refractive_index_at_589_nm_by_polarisation": {"across c": 3.05, "along c": 3.17}, "birefringence_at_long_wavelengths": 0.042, "birefringence_at_589_nm": 0.124, "abbe_number": null, "onset_of_direct_absorption_at_1_per_μm_eV": 1.0, "onset_above_band_gap_eV": 0.21, "onset_of_direct_absorption_at_10_per_μm_eV": 2.11, "direct_absorption_at_589_nm_per_μm": 9.9, "efficiency_of_an_ideal_solar_cell_0.5_μm_thick_by_direct_absorption_percent": 22.4}, "structure": {"cell": {"a": 5.297, "c": 10.421}, "sites": [["K", "4f", "1/3", "2/3", 0.5852], ["Na", "2b", 0, 0, 0.25], ["As", "2c", "1/3", "2/3", 0.25]], "relaxed_in": "r²SCAN+rVV10", "starting_structure": "a calculated one from the Materials Project"}, "ground_state": {"method": "r²SCAN+rVV10", "program": "dft", "energy_above_hull_meV_per_atom": 0, "magnetic_order": "none"}, "notes_on_the_results": {"notes": ["Every transition is moved up by 0.17 eV, which makes the least direct gap 0.80 eV, as in HSE06. That is also its band gap.", "The transition across r²SCAN+rVV10's least direct gap, at Γ, is forbidden or nearly so: its Kane energy 2|p|²/m is under 0.01 eV. The first transition at that point whose mean Kane energy is 1 eV or more lies 0.17 eV higher.", "Some polarisation reaches 1 per μm at 0.99 eV, and at 1.20 eV all of them do, a spread of 0.22 eV. By axis, it is first reached at 0.99 eV across c and 1.20 eV along c.", "Up to 8 eV, the mean ε₂, smoothed by 0.1 eV, has peaks of 9.6 at 2.5 eV, 4.2 at 3.2 eV and 8.6 at 4.1 eV.", "Light of 589 nm lies above the direct gap, so the index there is the real part of a complex one, which we haven't tested and which can change fast with the wavelength. The mean index doesn't rise from 656 nm to 486, where it is 2.86 and 2.74, so it has no Abbe number.", "Sunlight (AM1.5G) offers 54.7 mA/cm² above the band gap of 0.80 eV, of which a film 500 nm thick on a mirror, with no reflection at its front, absorbs 47.7. With only the radiative loss of a perfect absorber with that gap, a film's efficiency would be 22.4%.", "Spin–orbit coupling, which is left out, narrows the band gap by 0.07 eV, and may move the onsets by as much.", "The onsets share the error of HSE06's gap. In our tests on 27 semiconductors to which it gave under 1 eV, HSE06 missed the measured gap by 0.2 eV on average.", "The remaining notes are on the crystal's structure and ground state.", "At its size, the gap in r²SCAN+rVV10 is typically 20 to 40% too narrow, by our tests, and can be under half the real one."]}, "run_times": {"this_property": ["HSE06 single point with band energies (8 atoms, 75 k-points, bands at 6 k-points): 14 s on 16 vCPUs (AMD EPYC).", "r²SCAN+rVV10 single point with independent-particle optics (8 atoms, 196 k-points, 87 bands, k·p interpolation between the k-points): 49 s on 4 vCPUs (Intel Xeon).", "r²SCAN+rVV10 single point with independent-particle optics (8 atoms, 196 k-points, 1 k-point for the optics, 14 empty bands): 26 s on 4 vCPUs (Intel Xeon).", "Together these used 8.7 vCPU-minutes."]}}